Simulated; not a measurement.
{"formula": "WNi4P16", "space_group": "C2/c", "property": "plasma frequency and Fermi velocity", "method": {"name": "r²SCAN", "program": "The DFT code and BoltzTraP2 26.3.1", "known_error": "In our tests on 28 metals, its plasma frequencies missed the measured ones by 13% in the median and were mostly too high, most of all in the magnets Fe and FeSn, at 1.7 and 2.6 times the measured."}, "notes": ["BoltzTraP2 interpolated the bands from 2130 irreducible k-points. The sums over the Fermi surface are at 300 K, without spin–orbit coupling. The plasma frequency is Drude's, unscreened. All electrons are taken to have one mean free path λ, which isn't calculated. Correlations that make electrons heavier are left out."], "values": {"plasma_frequency_eV": 1.89, "rms_fermi_velocity_1e5_m_per_s": 2.2, "resistivity_times_mean_free_path_1e-16_ohm_m2": 34.0, "lowest_plasma_frequency_eV": 1.35, "highest_plasma_frequency_eV": 2.12, "resistivity_times_mean_free_path_along_best_axis_1e-16_ohm_m2": 27.0, "resistivity_times_mean_free_path_along_worst_axis_1e-16_ohm_m2": 54.8}, "structure": {"cell": {"a": 19.624, "b": 5.683, "c": 11.118, "beta": 101}, "sites": [["W", "4e", 0, 0.1051, 0.25], ["Ni", "8f", 0.1062, 0.4048, 0.5748], ["Ni", "8f", 0.2495, 0.056, 0.1286], ["P", "8f", 0.0038, 0.2373, 0.6068], ["P", "8f", 0.0617, 0.4482, 0.3684], ["P", "8f", 0.0622, 0.2184, 0.0805], ["P", "8f", 0.1209, 0.0046, 0.8397], ["P", "8f", 0.141, 0.3727, 0.7812], ["P", "8f", 0.1419, 0.0389, 0.543], ["P", "8f", 0.2132, 0.4355, 0.0542], ["P", "8f", 0.2211, 0.1622, 0.3123]], "relaxed_in": "r²SCAN", "starting_structure": "a calculated one from the Materials Project"}, "ground_state": {"method": "r²SCAN", "program": "dft", "energy_above_hull_meV_per_atom": 12, "magnetic_order": "none"}, "notes_on_the_results": {"notes": ["The plasma frequency is 2.12 eV along b, 2.10 at 15° from [10−1] and 1.35 at 17° from [101], with a root mean square of 1.89. On their own k-mesh, these sums have 0.41 states per eV and atom at the Fermi level.", "The resistivity times λ is 27.0 × 10⁻¹⁶ Ω m² at 13° from [10−1], 30.3 along b and 54.8 at 18° from [101], with a harmonic mean of 34.0."]}, "run_times": {"this_property": ["r²SCAN single point with band energies, 13 runs (42 atoms, 80 k-points): from 36 s (bands at 42 k-points) to 3.0 min (bands at 533 k-points) on 16 vCPUs (AMD EPYC), summing to 29 min.", "BoltzTraP2, band interpolation and Boltzmann transport, 5 runs (42 atoms, 11 bands): from 3 s (42 irreducible k-points) to 31 s (2,130 irreducible k-points) on 4 vCPUs (AMD EPYC), summing to 50 s.", "Together these used 7.7 vCPU-hours."]}}